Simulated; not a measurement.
{"fragment": "Co(iPr-amd)2", "formula": "CoC16H34N4", "covered_by": "CH3*, 4 in the cell, or 2.6 a nm²", "abbreviations": {"iPr-amd": "N,N'-diisopropylacetamidinate, C8H17N2"}, "face": "CoSi(100)", "about": "Part of a network of reactions for the thermal atomic layer deposition of CoSi on itself. The slab was cut from the crystal at rev-vdW-DF2's lattice (a = 4.419 Å), and is 7.5 Å thick, with its lowest 50% of atoms held and Co and Si outermost. In rev-vdW-DF2 it had the lowest surface energy, by only 1 to 3%, of 29 endings of 6 low-index faces that aren't polar, each in its smallest cell, at chemical potentials midway between those of the film's equilibria with its two neighbouring solids. In rev-vdW-DF2's tests of this slab with Cl, CO and an adatom, a finer k-mesh than the energies' moved an energy of adsorption by up to 0.008 eV (0.5%), a wider cell (where the site was the same) by 0.005 eV (0.3%), and more held layers by 0.01 eV (0.7%), where the percentages are of those energies' mean size. The clean slab has no moment in rev-vdW-DF2, but r²SCAN+rVV10 has a magnetic state that is 20 meV an atom lower, which isn't used.", "method": "Plane-wave PAW DFT in our DFT code. rev-vdW-DF2 made the structures and vibrations, from starts that learned potentials proposed, and r²SCAN+rVV10, optB88-vdW and RPBE are single points on those structures. optB88-vdW is close kin to rev-vdW-DF2, so their agreement shows little. RPBE has no dispersion, so it binds large fragments too weakly, to the slab and to each other. A star marks what is adsorbed. Energies are electronic, with no zero-point energy unless they say so. PET-MAD ran with D3 dispersion. The slab is Co64Si64, with its lowest 64 atoms held, in a cell of 1.56 nm² by 25 Å, with a dipole correction. Its k-mesh is 2×2 shifted for structures and 2×2 shifted for energies, which are extrapolated from a Gaussian smearing of 0.2 eV. Each energy had a search for lower electronic states. rev-vdW-DF2's also tested for a magnet, and the other methods have spin only where it found one. In a bond or a structure the slab's atoms are marked (s) and the layer's (l), and z is from the slab's highest atom under the layer alone. Atoms count as bonded within 1.22 times the sum of their covalent radii plus 0.1 Å, and hollows of different stacking aren't told apart. Wavenumbers are with the slab held still, so by the reduced mass the stretch of a bond to one of its atoms is too low, by up to about half where that atom is much the lighter. The layer is held still too, so the stretch of a heavy atom's bond to one of its light atoms can be several times too low. The layer's copies are spectators, and whatever the equation names is added to them. Every structure has that same count, which stay whole on the slab but are arranged anew, and its energy is taken against the layer alone, as its own search arranged it, which needn't be the lowest way. What is added can squeeze the spectators into the rest of a small cell, which can cost more than on a wide face at this coverage. Only a metal atom that is added, bare or in a complex, may bond to spectators, and not if one of its ligands is their like. Any other bond to one counts as another species, and so as another step. Whether such a layer would form, or last at a process's temperature, isn't tested here.", "the_layer_alone_in_rev-vdW-DF2": {"copies_by_their_bonds": {"C to 1 Co and 1 Si; H to 1 Co": 4}}, "known_errors": ["Against 9 binding energies of H, O and small molecules on Ru, Rh and Ir, derived from measurements, the mean absolute error was 0.33 eV (29% of the mean size) in rev-vdW-DF2, 0.49 (43%) in r²SCAN+rVV10, 0.33 (29%) in optB88-vdW and 0.29 (25%) in RPBE. In rev-vdW-DF2, all of them were too strong. RPBE's error is mostly that of NH₃ and two alkanes, which it binds too weakly or not at all. In rev-vdW-DF2, 7 differences between them of over 0.2 eV (0.61 on average) were 25% off, and 100% had the right sign. So rev-vdW-DF2 missed our pass mark (0.2 eV and 25%, with differences under 50% off and 85% right in sign). Trends between faces are barely tested. No measured case had a halogen, a precursor or a large ligand, or was on Mo or a compound.", "In all 26 whole reactions that were checked against tabulated enthalpies (of metal halides, carbonyls and RuO₄), all four methods put the way from the gaseous precursor to the film too far uphill, by a mean 1.6 to 1.9 eV a molecule (47% to 57% of the mean size). Their spread doesn't show this error, and how it's shared among the steps is unknown.", "That check is of clean faces. Among spectators only two values were checked, water's binding among O on Ru and CO's barrier to burning among O on Rh (with 0.44 of a layer, against the measured 0.5), and the mean absolute error was 0.18 eV (20% of the mean size) in rev-vdW-DF2, 0.33 (37%) in r²SCAN+rVV10, 0.18 (21%) in optB88-vdW and 0.27 (30%) in RPBE. These are too few for a pass.", "A lower arrangement may exist. A fragment that is no step's reactant has seldom had such a start.", "Of 161 random states and tops on covered faces, a search twice as long from another seed found one lower by over 0.1 eV for 29 (18%), by 1.12 eV at most, and only a higher one for 25. It found one for 1 of the 2 that had none.", "In 14 random cases with no spin in the narrower cells, VASP's r²SCAN+rVV10 gave the saddles' heights over their two ends within 0.008 eV of this program's on average (1.0% of their mean size), and 0.04 eV at worst."], "search": "The learned potential PET-MAD relaxed 56 starts, and then 32 changes to the lowest. The starts brought the free molecule down onto the layer or into a hole in it, or took its poses from the clean face, so a lower form may lie behind a barrier. One more had DFT's state on the clean face, held while the spectators settled. Another learned potential relaxed the lowest again. DFT relaxed 5 of the proposed structures.", "reaction": "Co(iPr-amd)2(g) → Co(iPr-amd)2*", "its_energy_eV": {"covered": {"rev-vdW-DF2": -3.28, "r²SCAN+rVV10": -2.76, "optB88-vdW": -3.55, "RPBE": 1.28, "range": "4.83 eV, 178% of their mean size (0.79 eV without RPBE)", "signs": "differ, but only by RPBE's"}, "clean": {"rev-vdW-DF2": -4.35, "r²SCAN+rVV10": -3.99, "optB88-vdW": -4.43, "RPBE": -0.25}}, "rise_from_the_clean_face_eV": {"rev-vdW-DF2": 1.07, "r²SCAN+rVV10": 1.23, "optB88-vdW": 0.88, "RPBE": 1.54, "range": "0.66 eV, 56% of their mean size (0.35 eV without RPBE)", "signs": "agree"}, "entrance": "PET-MAD pressed the molecule through the layer onto the slab and lifted it off in several ways, and DFT relaxed only the highest point of the lowest one or two, with the height of its centre held and springs that keep its bonds from stretching far, which can raise it. A point whose layer then moved by over 0.8 Å is passed over, so the easiest way in may be lower. It lay 2.1 Å from the slab, and at -0.81 eV against the free molecule in rev-vdW-DF2. So no clear barrier over the gas was seen, but the potential may hide one further in. The layer moved by up to 0.3 Å in that relaxation, so a point further in may lie higher.", "in_rev-vdW-DF2": {"bonded": "Co to 3 Co and 2 Si; N to 1 Si; N to 1 Co (×2)", "bonded_on_the_clean_face": "Co to 3 Co and 2 Si; N to 1 Si (×2); N to 1 Co (×2)", "bonds_to_the_slab_Å": {"Co1–Si(s)": [2.23, 2.24], "Co1–Co(s)": [2.51, 2.61, 2.68], "N7–Si(s)": [1.87], "N18–Co(s)": [2.04], "N45–Co(s)": [2.02]}, "own_bonds_Å": {"C2–C6": 1.51, "C6–N7": 1.34, "N7–C8": 1.49, "C8–C10": 1.53, "C8–C14": 1.54, "C6–N18": 1.35, "N18–C19": 1.5, "C19–C21": 1.51, "C19–C25": 1.53, "C29–C33": 1.51, "Co1–N34": 1.91, "C33–N34": 1.34, "N34–C35": 1.48, "C35–C37": 1.54, "C35–C41": 1.53, "C33–N45": 1.34, "N45–C46": 1.49, "C46–C48": 1.55, "C46–C52": 1.54}, "bader_charge_e": -1.09, "bader_charges_e": {"Co1": 0.12, "C2": 0.02, "C6": 0.96, "N7": -1.37, "C8": 0.32, "C10": 0.01, "C14": 0.02, "N18": -1.06, "C19": 0.33, "C21": 0.0, "C25": 0.01, "C29": 0.02, "C33": 0.99, "N34": -1.1, "C35": 0.34, "C37": 0.03, "C41": 0.01, "N45": -1.06, "C46": 0.33, "C48": 0.01, "C52": 0.0}, "work_function_eV": {"the_layer_alone": 4.27, "with_it": 3.33}, "moment_of_the_cell_μB": 1.65, "to_the_nearest_spectators_Å": ["H16–H(l) 2.00", "H30–H(l) 2.14", "H16–H(l) 2.37"], "structure_Å": "Co1 0.00 0.00 1.10; C2 -1.92 -2.38 4.15; H3 -1.97 -1.48 4.75; H4 -2.84 -2.95 4.35; H5 -1.08 -2.98 4.51; C6 -1.80 -2.14 2.66; N7 -1.48 -3.19 1.90; C8 -0.99 -4.48 2.44; H9 -1.06 -5.16 1.57; C10 0.50 -4.41 2.79; H11 0.70 -3.77 3.67; H12 1.08 -3.99 1.94; H13 0.90 -5.41 3.00; C14 -1.83 -5.18 3.52; H15 -1.71 -6.27 3.41; H16 -2.90 -4.96 3.40; H17 -1.54 -4.93 4.55; N18 -2.04 -0.93 2.09; C19 -2.60 0.08 3.05; H20 -2.03 0.00 3.98; C21 -2.37 1.50 2.61; H22 -1.30 1.70 2.39; H23 -2.96 1.75 1.72; H24 -2.67 2.17 3.43; C25 -4.08 -0.16 3.35; H26 -4.69 -0.01 2.44; H27 -4.27 -1.18 3.71; H28 -4.42 0.55 4.11; C29 2.65 1.77 3.97; H30 3.66 1.85 3.54; H31 2.64 0.93 4.66; H32 2.47 2.68 4.55; C33 1.65 1.60 2.84; N34 1.16 0.39 2.57; C35 1.61 -0.86 3.24; H36 1.07 -1.64 2.66; C37 1.11 -1.00 4.69; H38 0.10 -0.59 4.79; H39 1.10 -2.06 4.98; H40 1.76 -0.48 5.41; C41 3.10 -1.21 3.10; H42 3.43 -1.07 2.05; H43 3.25 -2.27 3.35; H44 3.75 -0.61 3.75; N45 1.32 2.64 2.06; C46 1.42 4.02 2.61; H47 0.91 4.63 1.84; C48 0.63 4.21 3.93; H49 1.23 4.03 4.82; H50 -0.24 3.54 3.97; H51 0.27 5.24 4.00; C52 2.82 4.63 2.74; H53 3.44 4.18 3.53; H54 3.38 4.55 1.79; H55 2.73 5.71 2.97; Co(s) 0.21 -1.41 -0.96; Si(s) -0.84 0.92 -0.75; Si(s) 1.87 0.17 -0.11; Co(s) -2.27 -0.78 0.07; Co(s) 0.84 2.34 0.11; Si(s) -1.31 -2.94 0.05; H(l) -4.53 -5.85 2.66; H(l) 5.23 1.98 2.08; H(l) -4.36 -3.52 2.20"}, "notes": ["Each method takes the free molecule at its own lowest spin, with 1 unpaired electron in rev-vdW-DF2, but 3 in r²SCAN+rVV10 and 3 in RPBE. On the surface they all began from rev-vdW-DF2's spin, so one that favours another may bind it too weakly, by up to several tenths of an eV."], "doubts": ["Some of these results are doubtful; see the notes after them."], "notes_on_the_results": {"doubts": ["Co(iPr-amd)2* has a moment, but r²SCAN+rVV10 would make the whole slab a magnet. So that method ran without spin, and its energy includes rev-vdW-DF2's change with spin, of -0.07 eV.", "Co(iPr-amd)2* is 0.15 eV higher in rev-vdW-DF2 in the lowest pose found with no bond past the usual limit.", "Co(iPr-amd)2* on the clean face has a moment, but r²SCAN+rVV10 would make the whole slab a magnet. So that method ran without spin, and its energy includes rev-vdW-DF2's change with spin, of -0.08 eV."]}, "run_times": ["a search for a fragment's layers with the learned potential PET-MAD (224 atoms): 8,632 s on 16 vCPUs (AMD EPYC).", "anneals by molecular dynamics, and relaxations with a learned potential, and not DFT (144 atoms): 130 s on one shared H100.", "relaxations with a learned potential, and not DFT, 2 runs (144 to 199 atoms): 1 to 4 s each on one shared H100.", "rev-vdW-DF2 relaxation of a slab in our DFT code, 9 runs (144 to 199 atoms): 135 to 2,081 s each on 16 vCPUs (AMD EPYC, Intel Xeon).", "rev-vdW-DF2 single point on a slab in our DFT code, with a search for lower electronic states, 8 runs (144 to 199 atoms): 44 to 4,348 s each on 16 vCPUs (AMD EPYC, Intel Xeon).", "a search for a fragment's poses with the learned potential PET-MAD (183 atoms): 3,096 s on 16 vCPUs (AMD EPYC).", "a search for a fragment's poses among spectators with the learned potential PET-MAD (199 atoms): 4,284 s on 16 vCPUs (Intel Xeon).", "a search for spectators' places around a held fragment with the learned potential PET-MAD (199 atoms): 570 s on 16 vCPUs (Intel Xeon).", "r²SCAN+rVV10 single point on a slab in our DFT code, with a search for lower electronic states, 4 runs (144 to 199 atoms): 221 to 818 s each on 16 vCPUs (AMD EPYC, Intel Xeon).", "optB88-vdW single point on a slab in our DFT code, with a search for lower electronic states, 4 runs (144 to 199 atoms): 54 to 1,801 s each on 16 vCPUs (AMD EPYC).", "RPBE single point on a slab in our DFT code, with a search for lower electronic states, 4 runs (144 to 199 atoms): 34 to 1,214 s each on 16 vCPUs (AMD EPYC).", "rev-vdW-DF2 force constants of an adsorbate by finite differences in our DFT code, 10 runs (199 atoms): 1,813 to 5,925 s each on 16 vCPUs (AMD EPYC, Intel Xeon).", "rev-vdW-DF2 relaxation with a molecule's height held in our DFT code, with the learned potential PET-MAD choosing the steps, 2 runs (199 atoms): 1,437 to 2,164 s each on 16 vCPUs (AMD EPYC)."]}